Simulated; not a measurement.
{"formula": "Ta2CrFe", "space_group": "Cmcm", "property": "Bader charges", "method": {"name": "r²SCAN, with Bader's analysis of the density", "program": "our DFT code", "known_error": "In our tests on over 100 crystals, our DFT code's and VASP's mean charges of an element differed by 0.01 e in the median, and by about 0.3 e at most, in perchlorates, where our DFT code's match a calculation with all the electrons."}, "notes": ["A Bader charge is not an oxidation state: in a salt it's usually smaller, and in an alloy it also counts how the atoms share the space.", "Our own script averages the atoms' charges, and gives any maximum of the density on a bond between two like atoms of a non-metal or metalloid to those atoms.", "Electrons between the atoms, as in an electride, count as an atom's unless the density has a maximum there.", "The values leave out spin–orbit coupling.", "The remaining notes are on the crystal's structure and ground state.", "r²SCAN puts the magnetic metals Cr, Fe and Co too low in energy beside many of their compounds, so one that has been made can seem unstable, most of all where that element is among its competing phases.", "r²SCAN can give a metal moments that are too large, or that the real one lacks, and can choose the wrong order."], "caution": "The crystal's structure or ground state is in some doubt; see the notes after the results.", "structure": {"cell": {"a": 7.987, "b": 6.186, "c": 4.8}, "sites": [["Ta", "8g", 0.1953, 0.3522, 0.25], ["Cr", "4a", 0, 0, 0], ["Fe", "4c", 0, 0.6593, 0.25]], "relaxed_in": "r²SCAN", "starting_structure": "a calculated one from the Open Quantum Materials Database"}, "values": {"mean_charges_e": {"Ta": 0.58, "Cr": -0.17, "Fe": -0.99}, "mean_basin_volumes_Å3": {"Ta": 15.9, "Cr": 13.2, "Fe": 14.3}}, "ground_state": {"method": "r²SCAN", "program": "our DFT code", "energy_above_hull_meV_per_atom": 142, "magnetic_order": "ferrimagnetic"}, "notes_on_the_results": {"notes": ["The remaining notes are on the crystal's structure and ground state.", "Another structure of this formula, one from the Materials Project in space group Fm-3m, lies 88 meV per atom below the crystal.", "In its magnetic order, a distortion strains the crystal by up to 0.6% and shifts atoms by up to 0.01 Å, which is averaged out in the structure that is given."]}, "run_times": {"this_property": ["Our DFT code, r²SCAN single point with Bader charges (8 atoms, 768 k-points, spin-polarised): 94 s on 16 vCPUs (Intel Xeon)."]}}